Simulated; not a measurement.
{"formula": "CaAl2Te4", "space_group": "P4/nbm", "property": "spin–orbit splittings at the band edges", "method": {"name": "r²SCAN with spin–orbit coupling", "program": "dft", "known_error": "In our tests on 11 semiconductors with no atom heavier than tellurium, r²SCAN's split-off energies were typically 5% under the measured ones (in Carrier and Wei, arXiv:cond-mat/0403409), while its gaps are usually too narrow, and its spin splittings have had only one test against measurement (Sakano et al., arXiv:1205.3005)."}, "notes": ["The bands, and so the gap, were made self-consistent with spin–orbit coupling, with no atom moved.", "The crystal has an inversion, which with time reversal keeps every level twofold, so no band's spins are split.", "Coordinates of k are in the reciprocal axes of the conventional cell.", "The remaining notes are on the crystal's structure and ground state.", "The gap in r²SCAN+rVV10 is typically 20 to 30% too narrow, by our tests.", "With spin–orbit coupling a gap in r²SCAN+rVV10 is usually too narrow, so it needn't be nearer the real one than the gap without."], "structure": {"origin_choice": 2, "cell": {"a": 8.08, "c": 6.703}, "sites": [["Ca", "2a", 0.25, 0.25, 0], ["Al", "2c", 0.75, 0.25, 0], ["Al", "2d", 0.75, 0.25, 0.5], ["Te", "8m", 0.0725, 0.9275, 0.2474]], "relaxed_in": "r²SCAN+rVV10", "starting_structure": "a calculated one, made by putting other elements into a structure from the Materials Project or the Crystallography Open Database and relaxing it with the learned potential PET-OMat"}, "values": {"r²SCAN_gap_without_the_coupling_eV": 1.72, "r²SCAN_gap_with_the_coupling_eV": 1.59, "valence_top_at": "near k = (0.21, 0.21, 0)", "conduction_bottom_at": "Γ", "valence_spin_splitting_meV": 0, "valence_spin_splitting_coefficient_α_eV_Å": 0, "conduction_spin_splitting_meV": 0, "conduction_spin_splitting_coefficient_α_eV_Å": 0}, "ground_state": {"method": "r²SCAN+rVV10", "program": "dft", "energy_above_hull_meV_per_atom": 7, "magnetic_order": "none"}, "notes_on_the_results": {"notes": ["Without the coupling, neither edge is a threefold level that lies clear of the other bands, so no split-off energy is given."]}, "run_times": {"this_property": ["r²SCAN single point, 2 runs (14 atoms): 10 s (24 k-points) and 15 s (96 k-points) on 4 vCPUs (AMD EPYC).", "r²SCAN single point with band energies (14 atoms, 24 k-points, bands at 53 k-points): 12 s on 16 vCPUs (AMD EPYC).", "r²SCAN single point with band energies (14 atoms, 24 k-points, bands at 28 k-points): 20 s on 4 vCPUs (AMD EPYC).", "r²SCAN+SOC single point with band energies (14 atoms, 24 k-points, with a search for the band edges over many further k-points): 22 s on 16 vCPUs (AMD EPYC).", "Together these used 12 vCPU-minutes."]}}